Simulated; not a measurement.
{"formula": "La3PTe2", "space_group": "C2/c", "property": "relaxed structure and formation energy", "method": {"name": "r²SCAN+rVV10", "program": "dft"}, "notes": ["A learned potential took the relaxation's first steps, and DFT finished it. No distortion of lower symmetry was looked for, except any that an order of spins or orbitals brings, so the crystal may be unstable against one.", "The values with spin–orbit coupling rest on a further run, with no atom moved. All the others leave it out.", "The hull is built from a list of measured and predicted phases of these elements, in the same method. Most of those were relaxed by a learned potential and then loosely by DFT, which in a few left the potential's cell as it was.", "The states at the Fermi level are averaged over about 0.1 eV.", "A label such as La1 counts that element's sites, in the structure's order.", "The formation energy is relative to double hcp La, black P (measured enthalpies usually start from red P or else from white P, which lies higher) and trigonal Te."], "caution": "Some of these results are doubtful; see the notes after them.", "structure": {"cell": {"a": 7.841, "b": 13.371, "c": 7.67, "beta": 109.43}, "sites": [["La", "4c", 0.25, 0.25, 0], ["La", "8f", 0.2161, 0.0737, 0.4964], ["P", "4e", 0, 0.9125, 0.25], ["Te", "4e", 0, 0.2589, 0.25], ["Te", "4e", 0, 0.5813, 0.25]], "relaxed_in": "r²SCAN+rVV10", "before_relaxation": {"source": "a calculated one from the Alexandria database", "space_group": "C2/c", "cell": {"a": 7.874, "b": 13.4, "c": 7.676, "beta": 109.43}, "sites": [["La", "4c", 0.25, 0.25, 0], ["La", "8f", 0.2151, 0.0734, 0.4963], ["P", "4e", 0, 0.9122, 0.25], ["Te", "4e", 0, 0.2593, 0.25], ["Te", "4e", 0, 0.5811, 0.25]]}}, "values": {"formation_energy_eV_per_atom": -1.866, "energy_above_hull_meV_per_atom": 26, "cohesive_energy_eV_per_atom": 5.41, "band_gap_eV": 0.0, "states_at_fermi_level_per_eV_per_atom": 0.48, "unenhanced_sommerfeld_coefficient_mJ_per_K2_per_mol_of_atoms": 1.13, "density_g_per_cm3": 6.16, "volume_Å3_per_atom": 31.6, "magnetic_order": "none", "formation_energy_with_spin_orbit_eV_per_atom": -1.862, "band_gap_with_spin_orbit_eV": 0.0, "states_at_fermi_level_with_spin_orbit_per_eV_per_atom": 0.48, "dimensions_of_bonding": 3, "is_polar": false, "nearest_neighbours_Å": {"La–P": 2.98, "La–Te": 3.17}, "neighbours": {"La1": "2 P at 3.12 Å and 4 Te (2 at 3.17 and 2 at 3.18 Å) [LaP₂Te₄ octahedron]", "La2": "2 P at 2.98 and 2.99 Å, 4 Te at 3.19 to 3.37 Å and 1 La at 3.94 Å [LaP₂Te₄ octahedron, angles 82 to 98°]", "P": "6 La (2 at 2.98, 2 at 2.99 and 2 at 3.12 Å)", "Te1": "6 La (2 at 3.17, 2 at 3.23 and 2 at 3.30 Å)", "Te2": "6 La (2 at 3.18, 2 at 3.19 and 2 at 3.37 Å)"}, "lowest_mixture_of_other_formulas": [{"formula": "La2PTe", "space_group": "R-3m", "share_of_atoms": 0.5, "formation_energy_eV_per_atom": -1.913, "structure_is_from": "Alexandria"}, {"formula": "La6PTe5", "space_group": "C2/m", "share_of_atoms": 0.5, "formation_energy_eV_per_atom": -1.871, "structure_is_from": "Alexandria"}], "energy_above_that_mixture_meV_per_atom": 26}, "notes_on_the_results": {"notes": ["Through its 2 P and 4 Te, each La shares edges with 12 La, and corners with 6 La (La–P/Te–La 170 to 177°).", "Another structure of this formula, one from Alexandria in space group C2/m, lies 26 meV per atom below the crystal. That structure has a formation energy of −1.892 eV per atom and 31.6 Å³ per atom, and is listed with 12 atoms in its primitive cell. On its own mesh of k-points, that structure's gap is zero in r²SCAN+rVV10.", "No lower state came from starting with parallel spins."], "on_the_method": {"known_error": "On compounds with a large volume per atom in our tests, it missed measured formation enthalpies by 0.06 eV per atom and volumes by 1.7% on average. Its competing phases and elements may have used any of our builds. Put on one zero, their energies agreed within 0.13 meV per atom in nine of ten, but about one magnetic run in fifty ended in another state."}}, "run_times": {"relaxation_and_ground_state": ["The learned potential PET-MAD, first guess at the structure, which DFT may not use (12 atoms): 19 s on 4 vCPUs (Intel Xeon).", "r²SCAN+rVV10 single point (12 atoms, 3×3×3 k-mesh, spin-polarised): 42 s on 4 vCPUs (Intel Xeon).", "r²SCAN+rVV10 single point, 4 runs (12 atoms): from 9 s (100 k-points, light settings) to 21 s (100 k-points, spin-polarised, light settings) on 16 vCPUs, summing to 57 s.", "r²SCAN+rVV10 relaxation (12 atoms, 5×5×5 k-mesh, 4 steps): 24 s on 16 vCPUs (Intel Xeon).", "r²SCAN+rVV10 single point with band energies (12 atoms, 5×5×5 k-mesh, bands at 185 k-points): 15 s on 16 vCPUs (AMD EPYC).", "r²SCAN+rVV10 single point with density of states (12 atoms, 60 k-points, 480-point k-mesh for the density of states): 21 s on 16 vCPUs (AMD EPYC).", "r²SCAN+rVV10+SOC single point with density of states (12 atoms, 60 k-points, 480-point k-mesh for the density of states): 2.3 min on 16 vCPUs (Intel Xeon).", "Together these used 73 vCPU-minutes."]}}